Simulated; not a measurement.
{"formula": "Pd3Pt2Ag3", "space_group": "Immm", "property": "relaxed structure and formation energy", "method": {"name": "r²SCAN", "program": "dft", "known_error": "On alloys and other crystals with few anions or none in our tests, it missed measured formation enthalpies by 0.05 eV per atom and volumes by 1.5% on average. Its competing phases and elements may have used any of our builds. Put on one zero, their energies agreed within 0.13 meV per atom in nine of ten, but about one magnetic run in fifty ended in another state."}, "notes": ["A learned potential took the relaxation's first steps, and DFT finished it. No distortion of lower symmetry was looked for, except any that an order of spins or orbitals brings, so the crystal may be unstable against one.", "The values with spin–orbit coupling rest on a further run, with no atom moved. All the others leave it out.", "The hull is built from a list of measured and predicted phases of these elements, in the same method. Most of those were relaxed by a learned potential and then loosely by DFT, which in a few left the potential's cell as it was.", "In our tests the cohesive energies of 22 transition metals missed by 0.4 eV per atom on average, and a compound carries its elements' errors in proportion.", "The states at the Fermi level are averaged over about 0.1 eV.", "A label such as Pd1 counts that element's sites, in the structure's order.", "The formation energy is relative to fcc Pd (ferromagnetic in r²SCAN, unlike the real metal; the moments lower that metal by about 10 meV per Pd atom), fcc Pt and fcc Ag.", "Our list of phases has no other structure of this formula, so none was compared."], "values": {"formation_energy_eV_per_atom": -0.03, "energy_above_hull_meV_per_atom": 42, "cohesive_energy_eV_per_atom": 4.06, "band_gap_eV": 0.0, "states_at_fermi_level_per_eV_per_atom": 0.68, "unenhanced_sommerfeld_coefficient_mJ_per_K2_per_mol_of_atoms": 1.61, "density_g_per_cm3": 13.6, "volume_Å3_per_atom": 15.76, "magnetic_order": "none", "formation_energy_with_spin_orbit_eV_per_atom": -0.026, "band_gap_with_spin_orbit_eV": 0.0, "states_at_fermi_level_with_spin_orbit_per_eV_per_atom": 0.71, "dimensions_of_bonding": 3, "is_polar": false, "nearest_neighbours_Å": {"Pd–Ag": 2.79, "Pt–Pt": 2.79}, "neighbours": {"Pd1": "8 Ag (4 at 2.79 and 4 at 2.83 Å) and 4 Pd at 2.83 Å [cuboctahedron]", "Pd2": "6 Ag (4 at 2.79 and 2 at 2.85 Å), 4 Pt (2 at 2.79 and 2 at 2.84 Å) and 2 Pd at 2.83 Å [cuboctahedron]", "Pt": "4 Pt at 2.79 Å, 4 Pd (2 at 2.79 and 2 at 2.84 Å) and 4 Ag (2 at 2.83 and 2 at 2.84 Å) [cuboctahedron]", "Ag1": "8 Pd (4 at 2.79 and 4 at 2.85 Å) and 4 Ag at 2.81 Å [cuboctahedron]", "Ag2": "6 Pd (4 at 2.79 and 2 at 2.83 Å), 2 Ag at 2.81 Å and 4 Pt (2 at 2.83 and 2 at 2.84 Å) [cuboctahedron]"}, "lowest_mixture_of_other_formulas": [{"formula": "Pd2PtAg", "space_group": "Cmmm", "share_of_atoms": 0.5, "formation_energy_eV_per_atom": -0.066, "structure_is_from": "OQMD"}, {"formula": "PdAg", "space_group": "R-3m", "share_of_atoms": 0.25, "formation_energy_eV_per_atom": -0.076, "structure_is_from": "the Materials Project"}, {"formula": "PtAg", "space_group": "R-3m", "share_of_atoms": 0.25, "formation_energy_eV_per_atom": -0.082, "structure_is_from": "the Materials Project"}], "energy_above_that_mixture_meV_per_atom": 42}, "structure": {"cell": {"a": 3.919, "b": 3.973, "c": 16.2}, "sites": [["Pd", "2a", 0, 0, 0], ["Pd", "4j", 0.5, 0, 0.1262], ["Pt", "4i", 0, 0, 0.2489], ["Ag", "2c", 0.5, 0.5, 0], ["Ag", "4j", 0.5, 0, 0.3757]], "relaxed_in": "r²SCAN", "before_relaxation": {"source": "a calculated one from the Alexandria database", "space_group": "Immm", "cell": {"a": 3.952, "b": 4, "c": 16.455}, "sites": [["Pd", "2a", 0, 0, 0], ["Pd", "4j", 0.5, 0, 0.1268], ["Pt", "4i", 0, 0, 0.2491], ["Ag", "2c", 0.5, 0.5, 0], ["Ag", "4j", 0.5, 0, 0.3755]]}}, "notes_on_the_results": {"notes": ["No lower state came from starting with parallel or opposed spins. The first, coarse run had moments, which died in the relaxation."]}, "run_times": {"relaxation_and_ground_state": ["The learned potential PET-MAD, first guess at the structure, which DFT may not use (8 atoms): 11 s on 4 vCPUs (AMD EPYC).", "r²SCAN single point, 11 runs (8 atoms): from 7 s (243 k-points, light settings) to 23 s (675 k-points) on 4 vCPUs (AMD EPYC), summing to 2.5 min.", "r²SCAN single point, 4 runs (16 atoms, spin-polarised, light settings): from 16 s (160 k-points) to 25 s (200 k-points) on 16 vCPUs (AMD EPYC), summing to 83 s.", "r²SCAN relaxation, 2 runs (8 atoms, 320 k-points, spin-polarised, 5 steps): 17 s each on 16 vCPUs (AMD EPYC).", "r²SCAN single point with band energies (8 atoms, 392 k-points, bands at 282 k-points): 14 s on 16 vCPUs (AMD EPYC).", "r²SCAN single point with density of states (8 atoms, 144 k-points, 1,152-point k-mesh for the density of states): 22 s on 4 vCPUs (AMD EPYC).", "r²SCAN+SOC single point with density of states (8 atoms, 144 k-points, 1,152-point k-mesh for the density of states): 25 s on 16 vCPUs (AMD EPYC).", "Together these used 54 vCPU-minutes."]}}